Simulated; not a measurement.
{"formula": "Bi2Sn3S8", "space_group": "C2/m", "property": "effective masses", "method": {"name": "r²SCAN+rVV10 without spin–orbit coupling or phonons, as the bare bands' conductivity masses, averaged over each edge's carriers at 300 K", "program": "The DFT code and BoltzTraP2 26.3.1"}, "notes": ["A carrier's mass is the harmonic mean over directions.", "The distance to the next band is the least at one k-point, among the states within 0.1 eV of the edge.", "Spin–orbit coupling on its heavy atoms can change the masses markedly.", "Coordinates of k are in the reciprocal axes of the conventional cell.", "The remaining notes are on the crystal's structure and ground state.", "Without spin–orbit coupling, the gap in r²SCAN+rVV10 of a compound of Pb, Bi or Po can be far wider than the real one, as it is in PbTe and Bi₂Te₃."], "caution": "Some of these results are doubtful; see the notes after them.", "structure": {"cell": {"a": 14.189, "b": 7.396, "c": 6.879, "beta": 109.14}, "sites": [["Bi", "4i", 0.2465, 0, 0.8342], ["Sn", "2a", 0, 0, 0], ["Sn", "4h", 0, 0.2629, 0.5], ["S", "4i", 0.1079, 0, 0.4242], ["S", "4i", 0.3973, 0, 0.593], ["S", "8j", 0.1205, 0.2501, 0.8791]], "relaxed_in": "r²SCAN+rVV10", "starting_structure": "a calculated one from the Alexandria database"}, "values": {"electron_mass_mₑ": 0.71, "electron_masses_by_direction_mₑ": {"at 11° from the normal to the ab plane": 0.58, "along b": 0.73, "at 11° from a": 0.88}, "electron_density_of_states_mass_mₑ": 1.1, "effective_density_of_conduction_states_at_300_K_per_cm3": 2.8e+19, "conduction_bottom_at": "near k = (0.64, 0, −0.43)", "distance_to_the_next_conduction_band_eV": 0.41, "hole_mass_mₑ": 0.59, "hole_masses_by_direction_mₑ": {"at 12° from [101]": 0.27, "at 22° from c": 1.1, "along b": 2.0}, "hole_density_of_states_mass_mₑ": 1.0, "effective_density_of_valence_states_at_300_K_per_cm3": 2.6e+19, "valence_top_at": "Γ", "distance_to_the_next_valence_band_eV": 1.05}, "ground_state": {"method": "r²SCAN+rVV10", "program": "dft", "energy_above_hull_meV_per_atom": 114, "magnetic_order": "none"}, "notes_on_the_results": {"notes": ["The gap of these bands, 0.11 eV, is well under HSE06's with spin–orbit coupling, 0.48, so a light band's mass is probably too light."], "on_the_method": {"known_error": "These bands' gap is far from HSE06's, which our tests don't cover, and a light band's mass can then be off by a factor of two or more."}}, "run_times": {"this_property": ["r²SCAN+rVV10 single point with band energies, 6 runs (13 atoms, 72 k-points): from 9 s (bands at 50 k-points) to 24 s (bands at 320 k-points) on 16 vCPUs, summing to 1.9 min.", "r²SCAN+rVV10 single point with band energies (13 atoms, 72 k-points, bands at 2 k-points): 15 s on 4 vCPUs (AMD EPYC).", "BoltzTraP2, band interpolation and Boltzmann transport (13 atoms, 3 bands, 816 irreducible k-points): 21 s on 4 vCPUs (Intel Xeon).", "Together these used 33 vCPU-minutes."]}}